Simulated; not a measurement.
{"formula": "BaAl2Si2O8", "space_group": "P-3", "property": "surface energy and band edges", "of": {"face": "(0 0 0 1)", "termination": "half a plane of Ba, with 3 O at 1.62 Å beneath it as cut"}, "method": {"name": "r²SCAN on a slab, with HSE06 for the band edges that are marked so", "program": "dft", "known_error": "In our tests on ten faces, ionisation energies were on average 0.4 eV off in HSE06 and 0.8 in r²SCAN, and up to 1.1 and 1.7 too low (MgO), and seven faces' affinities 0.3 and 0.4 eV off on average, and up to 0.9 and 1.2; the surface energy is untested."}, "notes": ["The band edges are the crystal's own, and leave out the face's states in the gap.", "The cut leaves half of one plane on each side, and a face that ends in a whole plane can have very different values.", "The cut breaks 12.3 Ba–O (2.81 Å) bonds per nm², for the two new faces together.", "The slab is bare and stoichiometric. A learned potential (PET-OMat) chose its cut and starting positions, from which r²SCAN relaxed it, with its middle held. A reconstruction may have been missed.", "The remaining notes are on the crystal's structure and ground state.", "The gap in r²SCAN is typically 20 to 30% too narrow, by our tests."], "values": {"surface_energy_J_per_m2": 0.66, "ionisation_energy_eV": 5.47, "electron_affinity_eV": -0.12, "ionisation_energy_hse06_eV": 6.29, "electron_affinity_hse06_eV": -0.43, "filled_surface_states_above_valence_top_eV": 0.45, "tensile_surface_stress_averaged_over_directions_N_per_m": -3.0, "outer_atoms_move_out_from_slab_middle_A": {"Ba": -0.72}}, "structure": {"cell": {"a": 5.297, "c": 7.826}, "sites": [["Ba", "1a", 0, 0, 0], ["Al", "2d", "1/3", "2/3", 0.2953], ["Si", "2d", "1/3", "2/3", 0.7157], ["O", "2d", "1/3", "2/3", 0.5129], ["O", "6g", 0.0112, 0.4381, 0.7923]], "relaxed_in": "r²SCAN", "starting_structure": "a calculated one from the Materials Project", "slab": {"atoms": 78, "thickness_A": 23.5, "surface_cell": {"a": 5.3, "b": 9.18, "gamma": 90.0}}}, "ground_state": {"method": "r²SCAN", "program": "dft", "energy_above_hull_meV_per_atom": 0, "magnetic_order": "none"}, "notes_on_the_results": {"notes": ["The slab's lowest empty level lies 0.7 eV below the crystal's conduction band. It isn't counted as a state of the face, since it is bound by under 0.7 eV, if at all, and so probably spreads into the vacuum."]}, "run_times": {"this_property": ["The learned potential PET-OMat, first guess at the structure, which DFT may not use (13 atoms): 6 s on 4 vCPUs (AMD EPYC).", "The learned potential PET-OMat, screening and relaxations of candidate slabs, 3 runs (at most 128 atoms): from 2.0 min (1 face) to 13 min (13 faces) on 16 vCPUs (AMD EPYC), summing to 20 min.", "r²SCAN relaxation in a fixed cell (52 atoms, 8 k-points, cell with vacuum, 7 steps): 4 s on one H100 GPU.", "r²SCAN relaxation in a fixed cell, 7 runs (cell with vacuum): from 34 s (65 atoms, 8 k-points, 7 steps) to 3.4 min (130 atoms, 8 k-points, 8 steps) on 16 vCPUs (AMD EPYC), summing to 9.1 min.", "r²SCAN single point, 13 runs: from 11 s (39 atoms, 6 k-points, cell with vacuum) to 87 s (130 atoms, 8 k-points, cell with vacuum) on 16 vCPUs, summing to 7.5 min.", "r²SCAN single point (26 atoms, 48 k-points): 3 s on one H100 GPU.", "r²SCAN single point, 2 runs: 13 s (13 atoms, 84 k-points) and 30 s (26 atoms, 48 k-points) on 4 vCPUs.", "r²SCAN single point with band energies, 4 runs (cell with vacuum): from 71 s (65 atoms, 12 k-points, bands at 22 k-points) to 3.5 min (130 atoms, 8 k-points, bands at 22 k-points) on 16 vCPUs (AMD EPYC), summing to 8.6 min.", "r²SCAN single point with band energies, 2 runs (13 atoms, bands at 1 k-point): 8 s (48 k-points) and 9 s (24 k-points) on 4 vCPUs (AMD EPYC).", "HSE06 single point (13 atoms, 24 k-points): 4 s on 16 vCPUs (AMD EPYC).", "HSE06 single point, 4 runs (cell with vacuum): from 9.9 min (39 atoms, 6 k-points) to 36 min (78 atoms, 4 k-points) on 16 vCPUs (AMD EPYC), summing to 72 min.", "Together these used 32 vCPU-hours and 7 s of an H100.", "These runs were for 4 cuts of its faces together."]}}